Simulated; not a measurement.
{"material": "amorphous SiO₂/largely crystalline HfO₂ with an oxide layer of Sn, at 10.9×10¹⁴ cations/cm²", "family": "thinner and thicker dipole layers between amorphous silica and largely crystalline hafnia", "design": {"dopant": "Sn", "codopant": null, "share": 50, "cations": 12}, "added_cations_1e14_per_cm2": {"Sn": 10.88}, "method": "Learned potentials made this structure. NEP89 quenched the two films, and PET-MAD relaxed them, and then, with every mass set to 25 u, melted the middle of the stack at 5000 K, held it at 3200 K for 4.5 ps, cooled it to 1400 K in 9 ps and then to 100 K, and relaxed it. r²SCAN at 500 eV (PAW, Γ point, dipole correction) then relaxed it for up to 12 steps, towards 0.12 eV/Å. Atoms tagged 0 stayed where the potentials put them, and those tagged 2 moved as one body. The undoped stacks' and crystalline oxides' values were calculated beforehand in the DFT code, with the same PAW files. A threshold shift is the vacuum step of a blank, which is the same stack with a layer of HfO₂, less this stack's. The blank's layer has as many cations as this one. What HSE06 adds to the blank is taken from a blank with eight. No cell was tested for whether bonds still join the silica to the hafnia.", "check_against_measurements": "At this dose the method failed its check. With La, Al and Y, mean shifts from the blank were 0.37 V off, where predicting no shift gives 0.29, though the three came out in the measured order. From the stack with no layer, which wasn't the check's zero, they were 0.20 V off. The measured values were interpolated or scaled from other doses, and the other elements and quantities are unchecked at this one. No measured shift was compared for Sn.", "limits": "There is no silicon channel, gate metal or fixed charge, and the layer was put at the interface by hand. The potentials have no explicit long-range electrostatics. PET-MAD's energies favour large dipoles more than r²SCAN's do, so it probably exaggerates differences between layers. The slab's free faces can set its gap. The melt's height is fixed by an assumed volume for each oxide, which the added thickness mostly repeats.", "note": "This is one small glass. Its step scatters from glass to glass by 0.6 to 1.2 V, depending on the layer, so only the mean of many is a prediction. A state's shares are as the DFT code divides it among the atoms, and another division would give other shares.", "zero_of_the_shifts": "The blank only adds HfO₂ to HfO₂, which should shift nothing, yet its vacuum step lies 0.41 ± 0.05 V from that of the stack with no layer, for an unknown cause. So the zero of these shifts is unsure by about that much, and those from the blank were mostly more negative than the measured ones.", "threshold_shift_of_all_cells_V": {"mean": 0.073, "standard_error": 0.07, "cells": 122, "mean_from_the_stack_with_no_layer": 0.473}, "r2SCAN": {"vacuum_step_hafnia_less_silica_eV": -0.837, "slab_gap_eV": 2.255, "highest_filled_state_shares": {"Si": 0.0, "O": 0.95, "Hf": 0.05, "Sn": 0.0}, "lowest_empty_state_shares": {"Si": 0.03, "O": 0.6, "Hf": 0.02, "Sn": 0.35}, "threshold_shift_V": -0.511, "largest_force_left_eV_per_angstrom": 0.073, "dopants": {"Sn": {"effective_coordination_number": 5.06, "oxygen_bond_angstrom": 2.03, "share_of_its_oxygens_on_Si": 0.3, "share_of_its_oxygens_on_Hf": 0.51}}, "Si_O_Si_bridges": 41, "oxygens_on_one_Si": 14, "O_O_bonds": 0}, "structure_from_the_learned_potentials": {"cell_angstrom": [10.5, 10.5, 31.0], "elements": "Si O Si Si Si O O O O Si O O Si O O O O O Si O O Si O O Si Si O Si O Si O O O O Si O O Si O Si O O O Si Si O Si Si Si O Si O O O Si O O O O O O O O Si O O O O O Si O O O Hf Hf Hf Hf Hf Hf O Hf O Hf O O O O O Hf Hf O O O O Hf O O O Hf O O O O O Hf O O O O Hf Hf Hf Hf O O O O O O O O Hf O Hf O O O Hf O O O O Hf O O O O Hf O Hf O O Hf O Sn O O O O Sn Sn O O Sn O O O O Sn O O O O O O O Sn O Sn Sn O O O Sn Sn O O O Sn Sn", "tags": "111101100011101111100011001001100010010001111001001111000110010000110111121221211111212122211222211112121211212212112211112112211122112222221222111111111111111111111111111111111111", "positions_angstrom": [[8.978, 8.688, 12.056], [7.309, 1.566, 12.454], [4.909, 8.661, 10.718], [2.437, 7.516, 9.688], [8.864, 7.868, 6.513], [7.14, 3.85, 19.704], [1.743, 6.699, 10.918], [5.533, 2.681, 6.85], [7.373, 4.471, 6.21], [2.384, 2.802, 9.066], [4.724, 2.335, 15.223], [9.254, 4.054, 10.41], [5.454, 4.908, 12.015], [10.433, 10.126, 8.741], [2.165, 7.526, 13.493], [9.098, 1.471, 9.924], [8.4, 8.486, 10.539], [3.252, 1.644, 9.82], [7.563, 7.584, 9.483], [9.747, 3.645, 5.561], [7.304, 3.575, 8.654], [9.928, 2.061, 5.941], [3.302, 8.74, 10.323], [10.32, 7.824, 12.158], [4.35, 5.27, 8.97], [6.373, 3.944, 7.36], [5.233, 10.229, 10.596], [0.784, 9.171, 7.729], [3.167, 4.187, 8.851], [0.872, 4.899, 14.638], [10.178, 4.009, 15.217], [6.188, 0.344, 5.831], [8.029, 0.079, 7.677], [1.421, 7.861, 8.414], [10.041, 2.663, 10.57], [2.064, 2.247, 7.602], [4.922, 0.519, 8.184], [5.755, 1.856, 12.167], [10.311, 8.581, 6.592], [8.949, 4.845, 6.343], [3.718, 6.763, 9.049], [0.628, 5.49, 13.137], [6.858, 5.632, 12.301], [8.443, 4.642, 9.175], [4.73, 0.986, 9.731], [1.906, 10.106, 7.045], [2.13, 1.106, 6.469], [8.844, 1.247, 12.739], [5.07, 1.144, 6.684], [5.334, 5.141, 7.701], [5.169, 1.666, 16.715], [5.094, 8.11, 12.215], [5.62, 2.086, 10.554], [7.744, 5.99, 9.682], [7.746, 10.481, 6.071], [3.649, 1.097, 5.885], [9.071, 6.394, 5.838], [4.991, 4.981, 10.476], [5.357, 3.387, 12.703], [9.815, 1.931, 7.57], [0.899, 1.515, 5.47], [4.779, 0.848, 12.956], [9.45, 4.824, 7.9], [9.256, 0.728, 8.509], [8.181, 7.773, 7.998], [7.981, 8.925, 5.631], [4.519, 5.592, 13.238], [5.632, 6.38, 18.277], [8.751, 1.072, 5.354], [1.113, 6.904, 12.441], [5.989, 7.94, 9.693], [1.021, 2.871, 9.958], [1.784, 6.458, 21.881], [7.08, 9.187, 25.217], [5.694, 7.698, 20.027], [8.83, 6.603, 24.118], [5.328, 1.351, 24.116], [3.71, 5.229, 21.462], [5.328, 6.601, 24.119], [3.979, 4.256, 19.539], [7.265, 5.085, 21.481], [6.892, 1.17, 19.869], [7.274, 10.413, 18.217], [2.868, 9.421, 19.502], [1.827, 10.482, 25.587], [8.914, 6.203, 22.11], [0.083, 5.194, 23.639], [8.629, 6.466, 17.565], [0.08, 9.19, 25.218], [1.828, 6.601, 24.123], [0.076, 10.444, 23.634], [1.749, 1.176, 21.931], [2.111, 4.02, 21.427], [3.577, 10.439, 23.632], [0.08, 3.938, 25.22], [7.08, 2.464, 23.828], [1.827, 2.788, 25.643], [5.342, 1.17, 22.039], [9.033, 7.685, 19.359], [3.798, 0.727, 16.713], [5.189, 9.256, 21.278], [8.83, 8.039, 25.645], [3.58, 6.787, 19.901], [5.328, 10.48, 25.588], [2.155, 2.995, 19.573], [0.08, 7.72, 23.828], [0.235, 3.229, 20.172], [5.381, 3.968, 21.648], [8.827, 10.48, 25.592], [3.504, 0.052, 21.388], [8.83, 1.352, 24.117], [3.58, 9.188, 25.216], [0.154, 10.449, 21.554], [1.829, 8.041, 25.646], [8.331, 1.643, 17.851], [5.423, 6.524, 21.841], [7.081, 10.438, 23.632], [3.578, 7.714, 23.83], [3.729, 1.684, 20.147], [10.25, 8.627, 20.683], [2.275, 4.076, 14.681], [0.082, 5.617, 17.772], [0.079, 2.472, 23.825], [8.879, 2.688, 19.636], [5.466, 9.187, 18.362], [7.08, 7.714, 23.829], [8.826, 5.23, 25.589], [1.7, 7.823, 20.327], [8.787, 3.692, 21.576], [10.131, 5.825, 19.85], [5.329, 2.788, 25.642], [3.575, 5.187, 23.636], [0.049, 4.816, 21.541], [10.45, 1.334, 16.428], [7.077, 5.188, 23.634], [3.578, 2.465, 23.829], [5.327, 5.229, 25.592], [3.578, 3.936, 25.22], [8.831, 2.789, 25.645], [1.826, 1.353, 24.114], [1.657, 1.465, 18.517], [5.329, 8.039, 25.643], [7.079, 3.936, 25.217], [1.829, 5.231, 25.599], [3.722, 5.684, 18.029], [9.571, 3.836, 17.978], [3.625, 9.113, 15.277], [7.47, 9.093, 20.027], [9.062, 1.321, 14.361], [1.832, 7.993, 15.428], [3.576, 9.366, 17.582], [6.36, 0.597, 16.522], [9.947, 2.286, 12.141], [0.26, 0.287, 14.78], [7.89, 8.35, 13.171], [3.078, 7.394, 17.075], [1.907, 0.948, 13.965], [0.596, 7.5, 18.494], [6.86, 5.711, 16.802], [1.932, 9.214, 21.748], [5.284, 2.613, 17.955], [8.759, 0.732, 22.02], [6.448, 6.998, 15.353], [9.367, 10.269, 12.304], [7.346, 3.95, 15.997], [7.399, 6.623, 20.092], [6.348, 7.198, 13.438], [0.104, 8.875, 14.86], [8.982, 2.821, 16.295], [3.696, 0.47, 14.563], [1.91, 4.696, 18.157], [4.727, 4.99, 16.366], [1.597, 9.611, 16.91], [6.904, 10.456, 21.547], [5.446, 2.746, 19.995], [9.92, 0.733, 19.79], [0.92, 6.146, 15.787], [9.042, 9.395, 17.961], [0.264, 0.157, 18.041], [4.205, 4.204, 14.657]]}, "structure_after_r2SCAN": {"cell_angstrom": [10.5, 10.5, 31.0], "elements": "Si O Si Si Si O O O O Si O O Si O O O O O Si O O Si O O Si Si O Si O Si O O O O Si O O Si O Si O O O Si Si O Si Si Si O Si O O O Si O O O O O O O O Si O O O O O Si O O O Hf Hf Hf Hf Hf Hf O Hf O Hf O O O O O Hf Hf O O O O Hf O O O Hf O O O O O Hf O O O O Hf Hf Hf Hf O O O O O O O O Hf O Hf O O O Hf O O O O Hf O O O O Hf O Hf O O Hf O Sn O O O O Sn Sn O O Sn O O O O Sn O O O O O O O Sn O Sn Sn O O O Sn Sn O O O Sn Sn", "tags": "111101100011101111100011001001100010010001111001001111000110010000110111121221211111212122211222211112121211212212112211112112211122112222221222111111111111111111111111111111111111", "positions_angstrom": [[9.025, 8.761, 11.991], [7.396, 1.7, 12.377], [4.921, 8.7, 10.682], [2.456, 7.535, 9.657], [8.864, 7.868, 6.513], [7.263, 4.044, 19.476], [1.76, 6.682, 10.84], [5.533, 2.681, 6.85], [7.373, 4.471, 6.21], [2.384, 2.802, 9.066], [4.827, 2.476, 15.051], [9.25, 4.073, 10.407], [5.535, 5.003, 11.954], [10.433, 10.126, 8.741], [2.237, 7.576, 13.346], [9.105, 1.497, 9.912], [8.372, 8.516, 10.514], [3.267, 1.666, 9.836], [7.552, 7.591, 9.472], [9.747, 3.645, 5.561], [7.304, 3.575, 8.654], [9.928, 2.061, 5.941], [3.311, 8.761, 10.3], [10.386, 7.928, 12.022], [4.35, 5.27, 8.97], [6.373, 3.944, 7.36], [5.257, 10.259, 10.562], [0.784, 9.171, 7.729], [3.167, 4.187, 8.851], [0.948, 5.015, 14.494], [10.257, 4.155, 15.101], [6.188, 0.344, 5.831], [8.029, 0.079, 7.677], [1.421, 7.861, 8.414], [10.053, 2.692, 10.546], [2.064, 2.247, 7.602], [4.922, 0.519, 8.184], [5.848, 1.965, 12.074], [10.311, 8.581, 6.592], [8.949, 4.845, 6.343], [3.718, 6.763, 9.049], [0.625, 5.576, 13.008], [6.925, 5.751, 12.237], [8.437, 4.651, 9.168], [4.746, 1.014, 9.716], [1.906, 10.106, 7.045], [2.13, 1.106, 6.469], [8.903, 1.304, 12.688], [5.07, 1.144, 6.684], [5.334, 5.141, 7.701], [5.304, 1.811, 16.527], [5.141, 8.202, 12.189], [5.678, 2.127, 10.461], [7.735, 5.998, 9.666], [7.746, 10.481, 6.071], [3.649, 1.097, 5.885], [9.071, 6.394, 5.838], [5.05, 5.018, 10.43], [5.458, 3.483, 12.609], [9.815, 1.931, 7.57], [0.899, 1.515, 5.47], [4.886, 0.932, 12.836], [9.45, 4.824, 7.9], [9.256, 0.728, 8.509], [8.181, 7.773, 7.998], [7.981, 8.925, 5.631], [4.568, 5.688, 13.132], [5.714, 6.526, 18.103], [8.751, 1.072, 5.354], [1.143, 6.972, 12.332], [5.98, 7.951, 9.66], [1.022, 2.902, 9.932], [1.906, 6.68, 21.641], [7.217, 9.434, 24.963], [5.812, 7.892, 19.808], [8.967, 6.85, 23.864], [5.464, 1.598, 23.861], [3.835, 5.431, 21.238], [5.465, 6.847, 23.865], [4.088, 4.416, 19.324], [7.395, 5.307, 21.244], [7.03, 1.355, 19.642], [7.406, 10.583, 17.998], [2.993, 9.599, 19.258], [1.964, 10.729, 25.332], [9.044, 6.455, 21.843], [0.22, 5.441, 23.385], [8.747, 6.621, 17.364], [0.216, 9.437, 24.964], [1.965, 6.848, 23.868], [0.212, 10.69, 23.38], [1.878, 1.409, 21.648], [2.238, 4.235, 21.219], [3.714, 10.686, 23.377], [0.216, 4.184, 24.966], [7.217, 2.711, 23.574], [1.963, 3.035, 25.389], [5.491, 1.404, 21.778], [9.166, 7.868, 19.152], [3.931, 0.867, 16.546], [5.318, 9.482, 21.033], [8.967, 8.286, 25.391], [3.68, 6.972, 19.669], [5.465, 10.727, 25.334], [2.268, 3.152, 19.401], [0.217, 7.967, 23.574], [0.352, 3.397, 20.001], [5.512, 4.198, 21.416], [8.964, 10.727, 25.338], [3.641, 0.254, 21.154], [8.967, 1.599, 23.863], [3.716, 9.434, 24.962], [0.294, 10.667, 21.32], [1.965, 8.288, 25.392], [8.42, 1.814, 17.648], [5.54, 6.753, 21.596], [7.218, 10.684, 23.378], [3.715, 7.96, 23.576], [3.876, 1.869, 19.92], [10.396, 8.854, 20.432], [2.334, 4.17, 14.499], [0.184, 5.758, 17.572], [0.215, 2.718, 23.571], [8.997, 2.854, 19.474], [5.599, 9.346, 18.131], [7.216, 7.961, 23.574], [8.962, 5.476, 25.335], [1.82, 8.029, 20.101], [8.904, 3.923, 21.361], [10.254, 6.014, 19.627], [5.466, 3.035, 25.388], [3.712, 5.434, 23.382], [0.178, 5.026, 21.319], [10.612, 1.536, 16.296], [7.213, 5.435, 23.38], [3.715, 2.712, 23.574], [5.464, 5.476, 25.338], [3.714, 4.183, 24.965], [8.967, 3.035, 25.391], [1.963, 1.6, 23.86], [1.795, 1.599, 18.361], [5.466, 8.286, 25.388], [7.216, 4.182, 24.963], [1.965, 5.478, 25.344], [3.804, 5.842, 17.843], [9.668, 3.987, 17.811], [3.734, 9.244, 15.064], [7.604, 9.288, 19.817], [9.126, 1.379, 14.304], [1.935, 8.13, 15.25], [3.712, 9.501, 17.364], [6.486, 0.746, 16.29], [10.031, 2.326, 12.114], [0.405, 0.444, 14.686], [7.992, 8.421, 13.156], [3.192, 7.542, 16.866], [2.016, 1.112, 13.819], [0.712, 7.669, 18.257], [6.974, 5.819, 16.698], [2.066, 9.431, 21.513], [5.432, 2.764, 17.755], [8.887, 0.994, 21.758], [6.499, 7.104, 15.276], [9.383, 10.342, 12.198], [7.44, 4.101, 15.82], [7.512, 6.825, 19.838], [6.421, 7.311, 13.378], [0.239, 9.033, 14.629], [9.064, 2.961, 16.134], [3.792, 0.613, 14.421], [2.004, 4.835, 17.971], [4.777, 5.104, 16.221], [1.716, 9.791, 16.672], [7.04, 10.666, 21.312], [5.582, 2.934, 19.791], [10.012, 0.912, 19.558], [1.043, 6.275, 15.613], [9.172, 9.569, 17.738], [0.407, 0.303, 17.868], [4.257, 4.316, 14.535]]}, "run_times": ["melt and quench of 2 cells with the learned potential PET-MAD, 64 runs (180 atoms): 2,368 to 6,278 s each on 4 vCPUs (AMD EPYC, Intel Xeon).", "r²SCAN relaxation, 126 runs (180 atoms): 95 to 953 s each on 16 vCPUs (AMD EPYC, Intel Xeon).", "HSE06 single point, 4 runs (180 atoms): 495 to 912 s each on 16 vCPUs (AMD EPYC, Intel Xeon)."]}